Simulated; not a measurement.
{"series": "Loss of NMe2 from MCp2(NMe2)2 as a radical, in the gas", "what_changes": "the central atom, M", "about": "These values are gathered from the members' own records, and the series may have further members that aren't given here. A pair of members is compared in the methods that have both. The methods disagree on it if two put it in opposite orders, each by more than any stated margin, and it's otherwise too close to tell if one is within that margin. Signs are counted likewise. A percentage is null where the mean size is within the margin. Agreement between methods doesn't show that they're right.", "quantities": [{"quantity": "the reaction's enthalpy at 298 K, in kJ/mol", "methods_and_checks": ["Single points, in Gaussian bases, on PBE0-D3(BJ) structures, with shared vibrational and spin–orbit terms. CCSD(T) is in a triple-zeta basis, with MP2's correction to quadruple zeta. A member may never have been made. The check that follows covers only the members that are marked as within it. On 30 measured transition metals' bond enthalpies (nearly all to F, Cl or methyl, and none of them to Zr or Hf), ωB97M-V is off by a mean of 18 kJ/mol (4.8%), and passes the marks that were set beforehand."], "members": [{"member": "TiCp2(NMe2)2", "ωB97M-V": 156.8, "PBE0-D3(BJ)": 161.3, "r²SCAN-D4": 178.0, "ωB97M(2)": 198.4}, {"member": "ZrCp2(NMe2)2", "ωB97M-V": 284.4, "PBE0-D3(BJ)": 270.2, "r²SCAN-D4": 265.4, "ωB97M(2)": 293.1}, {"member": "HfCp2(NMe2)2", "ωB97M-V": 311.3, "PBE0-D3(BJ)": 293.0, "r²SCAN-D4": 285.9, "ωB97M(2)": 318.7}], "agreement": {"margin": 4.0, "all methods": {"on_each_member's_sign": {"agree": 3, "disagree": 0}, "on_each_pair's_order": {"agree": 3, "disagree": 0}}, "PBE0-D3(BJ) against ωB97M-V": {"on_each_member's_sign": {"agree": 3, "disagree": 0}, "on_each_pair's_order": {"agree": 3, "disagree": 0}, "mean_difference": -9.33, "mean_absolute_difference_as_percent_of_the_mean_size": 4.9, "mean_absolute_difference_in_changes_between_members_as_percent_of_their_mean_size": 14.8}, "r²SCAN-D4 against ωB97M-V": {"on_each_member's_sign": {"agree": 3, "disagree": 0}, "on_each_pair's_order": {"agree": 3, "disagree": 0}, "mean_difference": -7.73, "mean_absolute_difference_as_percent_of_the_mean_size": 8.7, "mean_absolute_difference_in_changes_between_members_as_percent_of_their_mean_size": 30.2}, "ωB97M(2) against ωB97M-V": {"on_each_member's_sign": {"agree": 3, "disagree": 0}, "on_each_pair's_order": {"agree": 3, "disagree": 0}, "mean_difference": 19.2, "mean_absolute_difference_as_percent_of_the_mean_size": 7.7, "mean_absolute_difference_in_changes_between_members_as_percent_of_their_mean_size": 22.1}}}, {"quantity": "the length of the bond that breaks, in Å", "methods_and_checks": ["Relaxed in PBE0-D3(BJ), in the DFT code. On 33 measured gas-phase bond lengths, PBE0-D3(BJ) is off by a mean of 0.009 Å (0.5%), and passes the marks that were set beforehand."], "members": [{"member": "TiCp2(NMe2)2", "PBE0-D3(BJ)": 1.97}, {"member": "ZrCp2(NMe2)2", "PBE0-D3(BJ)": 2.088}, {"member": "HfCp2(NMe2)2", "PBE0-D3(BJ)": 2.074}]}]}